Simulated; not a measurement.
{"formula": "Ca3Ga3NbSi2O14", "space_group": "P321", "property": "effective masses", "method": {"name": "r²SCAN without spin–orbit coupling or phonons, as the bare bands' conductivity masses, averaged over each edge's carriers at 300 K", "program": "The DFT code and BoltzTraP2 26.3.1", "known_error": "We have no test on bands as narrow as its holes', whose masses depend strongly on the functional, and whose real carriers often hop as small polarons, while in our tests the electrons' masses of 12 semiconductors were 8% off HSE06's."}, "notes": ["A carrier's mass is the harmonic mean over directions.", "The distance to the next band is the least at one k-point, among the states within 0.1 eV of the edge.", "Coordinates of k are in the reciprocal axes of the conventional cell.", "The remaining notes are on the crystal's structure and ground state.", "In a wide-gap oxide of Ti, V, Nb, Ta, Mo or W, the gap in r²SCAN is typically 0 to 15% below the measured edge of absorption, by our tests."], "structure": {"cell": {"a": 8.097, "c": 4.98}, "sites": [["Ca", "3e", 0.4236, 0, 0], ["Ga", "3f", 0.7455, 0, 0.5], ["Nb", "1a", 0, 0, 0], ["Si", "2d", "1/3", "2/3", 0.4488], ["O", "2d", "1/3", "2/3", 0.7695], ["O", "6g", 0.0833, 0.225, 0.763], ["O", "6g", 0.1553, 0.6792, 0.3097]], "relaxed_in": "r²SCAN", "starting_structure": "a calculated one from the Materials Project"}, "values": {"electron_mass_mₑ": 1.8, "electron_masses_by_direction_mₑ": {"in the ab plane": 14, "along c": 0.67}, "electron_density_of_states_mass_mₑ": 3.1, "effective_density_of_conduction_states_at_300_K_per_cm3": 1.4e+20, "conduction_bottom_at": "Γ", "distance_to_the_next_conduction_band_eV": 0.4, "hole_mass_mₑ": 8.3, "hole_masses_by_direction_mₑ": {"in the ab plane": 15, "along c": 4.4}, "hole_density_of_states_mass_mₑ": 15, "effective_density_of_valence_states_at_300_K_per_cm3": 1.4e+21, "valence_top_at": "near k = (0, 0, 0.33)", "distance_to_the_next_valence_band_eV": 0.0}, "ground_state": {"method": "r²SCAN", "program": "dft", "energy_above_hull_meV_per_atom": 10, "magnetic_order": "none"}, "run_times": {"this_property": ["r²SCAN single point with band energies, 5 runs (23 atoms, 36 k-points): from 13 s (bands at 31 k-points) to 1.8 min (bands at 320 k-points) on 16 vCPUs, summing to 5.0 min.", "r²SCAN single point with band energies (23 atoms, 36 k-points, bands at 1 k-point): 16 s on 4 vCPUs (AMD EPYC).", "BoltzTraP2, band interpolation and Boltzmann transport (23 atoms, 9 bands, 452 irreducible k-points): 7 s on 4 vCPUs (AMD EPYC).", "Together these used 81 vCPU-minutes."]}}